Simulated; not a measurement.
{"formula": "Ca2SnO4", "space_group": "Imma", "property": "point defect", "of": {"defect": "Li on Ca's site", "site": ["Ca", "4e", 0, 0.25, 0.6114]}, "method": {"name": "HSE06 supercell at one k-point, with the atoms held where r²SCAN left them after a search in PBEsol, and corrected for its size", "program": "VASP 6.6.1, with our DFT code for the band gap and the permittivities, and pydefect 0.10.1 for the correction", "known_error": "Only two deep acceptors' levels were checked, which were 0.06 and 0.13 eV deeper than measured; it binds localised holes less deeply than our study in r²SCAN, by up to 2 eV in the widest gaps."}, "notes": ["Charges from +1 to −1 were calculated, in a supercell of 70 atoms whose images lie 9.5 Å apart. There, at one mean-value k-point, away from Γ, VASP relaxed eleven defect structures with PBEsol, and then, with r²SCAN, the best at each charge that the defect held. A relaxation stops, often at its first step in the second functional, once it is predicted to gain under 4 meV more in the first or 8 meV in the second, and that gain is counted. One that runs out of steps may have up to 50 meV left. The size correction (after Kumagai and Oba) uses a static permittivity of 8.2 to 10.6 by axis. Of two sites it is on the one that is lowest at a charge of −1, by 0.16 eV in PBEsol. Its other charges were started only there, and on another site its levels may differ.", "VASP then ran HSE06 on three of the defect's structures and on the perfect cell, with the atoms held. Those are the states that were stable in r²SCAN or might become so, and the hybrid hasn't tested any other charge. The valence-band top is the perfect cell's highest level, moved by r²SCAN's step from its k-point to the true top, and the gap of 3.7 eV is HSE06's by our DFT code. These values leave out spin–orbit coupling, which hardly changes the ground state's gap.", "This Li has no valence electron left to give once the defect's charge is −1, so at +1 the further holes are on the host's atoms. Only the nearest neighbours are listed, so longer bonds may be left out.", "The remaining notes are on the crystal's structure and ground state.", "The gap in r²SCAN is typically 20 to 30% too narrow, by our tests."], "caution": "Some of these results are doubtful; see the notes after them.", "values": {"host_band_gap_eV": 3.74, "stable_charges": null, "transition_levels": [{"charges": "+1/0", "above_valence_band_eV": null, "below_conduction_band_eV": null}, {"charges": "0/-1", "above_valence_band_eV": null, "below_conduction_band_eV": null}]}, "structure": {"cell": {"a": 6.474, "b": 6.645, "c": 9.523}, "sites": [["Ca", "4a", 0, 0, 0], ["Ca", "4e", 0, 0.25, 0.6114], ["Sn", "4c", 0.25, 0.25, 0.25], ["O", "8h", 0, 0.0373, 0.2486], ["O", "8i", 0.24, 0.25, 0.0364]], "relaxed_in": "r²SCAN", "starting_structure": "a guess, made by putting other elements into another crystal's structure, and relaxing or resizing it with learned potentials"}, "ground_state": {"method": "r²SCAN", "program": "our DFT code", "energy_above_hull_meV_per_atom": 77, "magnetic_order": "none"}, "notes_on_the_results": {"notes": ["As the Fermi level rises through the gap, the defect's charge seems to go from +1 to 0, then −1. (+1/0) isn't settled: at a charge of 0, the study in r²SCAN, with self-interaction taken out, traps its hole, and the hybrid binds it less than that study does, and by under 0.6 eV if at all, on a structure from that study. The charge of +1 may not be stable at all, since the state at a charge of 0 may lie lower. (0/−1) isn't settled: at a charge of 0, the study in r²SCAN, with self-interaction taken out, traps its hole, and the hybrid binds it less than that study does, and by under 0.6 eV if at all, on a structure from that study. Whatever that state's energy, the charges +1 and −1 cross 0.54 eV above the valence-band top and 3.20 eV below the conduction-band bottom, so the acceptor level is at least that deep.", "Counting from the valence-band top, the study from r²SCAN's energies, in the same gap, has (0/−1) at 1.11 eV. That study's energy at a charge of 0 isn't plain r²SCAN's, whose self-interaction tends to spread a carrier. The trapped hole's energy is taken from its orbital, as calculated in the same structure without that carrier.", "At a charge of −1, it has 2 O at 1.93 Å, where Ca had 4 O at 2.19 to 2.33 Å (of which 2 O are now 2.57 Å away), and lies 0.4 Å off the site. At a charge of +1, it has 3 O at 1.88 to 2.18 Å, where Ca had 4 O at 2.19 to 2.33 Å (of which 1 O is now 3.10 Å away), and lies 0.8 Å off the site, and one O atom has moved 1.5 Å off its site, and two O have formed a bond of 1.54 Å.", "With self-interaction taken out, the study in r²SCAN traps a hole 1.11 eV from the valence-band top, at a charge of 0. Methods can differ by half an eV or more on such a carrier, even on one structure.", "These further numbers aren't settled. A state at a charge of 0 isn't counted, since a carrier is bound less than in r²SCAN with its self-interaction taken out. If it is counted, then by HSE06's own states, at +1, 0 and −1, (+1/0) lies 0.48 eV above the valence-band top, and (0/−1) lies 0.60 eV above the valence-band top.", "No starting structure put a second hole into the first one's distortion, so a state with two may lie lower than any here, which would deepen its level or add one.", "HSE06 often makes so wide a gap too narrow, by a few tenths of an eV or, in the widest, by over 2 eV, so levels may lie further from one edge or both than is given, and one just inside the true gap may be missed.", "The remaining notes are on the crystal's structure and ground state.", "The crystal lies 77 meV per atom above another structure of this formula, a measured one (COD 1529022) in space group Pbam."]}, "run_times": {"this_property": ["Our DFT code, r²SCAN single point (14 atoms, 48 k-points): 10 s on 4 vCPUs (AMD EPYC).", "Our DFT code, HSE06 single point with band energies (14 atoms, 48 k-points, bands at 2 k-points): 51 s on 16 vCPUs (AMD EPYC).", "Our DFT code, r²SCAN single point with band energies (14 atoms, 5×5×5 k-mesh, bands at 4 k-points): 15 s on 4 vCPUs (AMD EPYC).", "Our DFT code, r²SCAN DFPT Γ-point phonons, permittivity and Born charges with their ground state (14 atoms, 48 k-points, further k-points of its own for the field's response): 21 s on 16 vCPUs (AMD EPYC).", "pydefect, finite-size charge corrections, 18 runs: 2 to 3 s each on 4 vCPUs (AMD EPYC), summing to 42 s.", "Its runs, timed or not, include those on the perfect crystal, and the semilocal search for the defect's structures."]}}